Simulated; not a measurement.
{"formula": "SrBr2·H2O", "space_group": "Pnma", "property": "orbital make-up of the electronic states", "method": {"name": "r²SCAN, with Löwdin's projections of the states", "program": "our DFT code", "known_error": "In our tests on 61 crystals, our DFT code and VASP agreed within 0.05 eV on a centre and 1 point on a share nine times in ten, but another choice of orbitals often changes a share by 10 to 60% of itself, and typically moves a centre by 0.1 eV, or by 0.3 for an early metal's d and 0.7 for a metal's p."}, "notes": ["Our DFT code projects the states on free atoms' orbitals, made orthogonal by Löwdin's method, and our own script averages over energy, so counts and shares are approximate.", "A shell's centre is the mean energy of the middle 80% of its filled states, over all its element's atoms, and its marks are the means around their 10% and 90% points. Its count includes its share of the bonds, so a formally empty shell has one too.", "What a shell has below the lowest energy that is counted, as in the 2s bands of N, O and F, is left out, so its count can be short.", "Energies are from the valence-band top, and states are counted down to −12 eV. A shell may have gaps between its marks, so its centre is a mean and needn't be a level. Weight in a distant band can pull a mark far out, and the centre too.", "The shares of the highest filled and the lowest empty state are means over any states that are degenerate with them. Those within 0.3 eV can differ, since a flatter band nearby can outweigh that state.", "The empty d shell of Sr is projected on for the shares, and not for the counts.", "The d shell of Sr is wide enough to take in part of the neighbours' states, so its weight in the filled states can be too high.", "These states are calculated without spin–orbit coupling, which would split Br 4p.", "The remaining notes are on the crystal's structure and ground state.", "The gap in r²SCAN is typically 20 to 30% too narrow, by our tests."], "caution": "Some of these results are doubtful; see the notes after them.", "structure": {"cell": {"a": 11.464, "b": 4.31, "c": 9.227}, "sites": [["Sr", "4c", 0.19, 0.25, 0.1141], ["O", "4c", 0.1745, 0.25, 0.6127], ["H", "4c", 0.1188, 0.25, 0.6922], ["H", "4c", 0.126, 0.25, 0.5264], ["Br", "4c", 0.3847, 0.25, 0.848], ["Br", "4c", 0.3985, 0.25, 0.3848]], "relaxed_in": "r²SCAN", "starting_structure": "a calculated one from the Materials Project"}, "values": {"filled_shells": {"O 2p": {"electrons_per_atom": 5.0, "centre_eV": -5.06, "lower_mark_eV": -8.2, "upper_mark_eV": -2.6}, "H 1s": {"electrons_per_atom": 0.4, "centre_eV": -7.67, "lower_mark_eV": -8.2, "upper_mark_eV": -4.1}, "Br 4p": {"electrons_per_atom": 5.7, "centre_eV": -1.08, "lower_mark_eV": -1.9, "upper_mark_eV": -0.4}}, "shares_within_0.3_eV_of_the_valence_band_top_percent": {"Br 4p": 96, "Sr 4d": 2, "O 2p": 1, "the rest": 1}, "shares_within_0.3_eV_of_the_conduction_band_bottom_percent": {"H 1s": 13, "Br 4p": 2, "Sr 4d": 2, "O 2p": 1, "the rest": 81}, "shares_of_the_highest_filled_state_percent": {"Br 4p": 97, "O 2p": 2, "Sr 4d": 1, "the rest": 1}, "shares_of_the_lowest_empty_state_percent": {"H 1s": 12, "Sr 4d": 2, "O 2p": 1, "the rest": 85}}, "ground_state": {"method": "r²SCAN", "program": "our DFT code", "energy_above_hull_meV_per_atom": 0, "magnetic_order": "none"}, "notes_on_the_results": {"notes": ["The rest of the states lies in shells that aren't named, such as most elements' outer s, or in no orbital, as between the atoms. At the conduction-band bottom it is so large that the named shells are a poor description. Most metals' empty p shells aren't projected on, so their neighbours' counts and shares take in part of that weight."]}, "run_times": {"this_property": ["Our DFT code, r²SCAN single point with density of states, 2 runs (24 atoms, 54 k-points, 390-point k-mesh for the density of states): 23 s each on 16 vCPUs (AMD EPYC).", "Of these, the runs added for the analysis of the shells (methods run: r²SCAN) used 6.1 vCPU-minutes.", "Of these, the runs added for the analysis of the band edges (methods run: r²SCAN) used 6.1 vCPU-minutes.", "A calculation may also rest on runs that weren't added for it."]}}